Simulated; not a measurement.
{"guest": "Si", "face": "δ-Ni₂Si(100)", "about": "Si in place of Ni, from the face inwards. That bears on whether it gathers at the face of a growing film of Ni2Si, or is buried in it. The face was cut from the crystal with a = 5.02, b = 3.71, c = 7.04 Å, with Ni outermost.", "method": "Plane-wave PAW DFT in VASP 6.6.1, with its usual datasets at 450 eV. rev-vdW-DF2 made the structures, from the proposals of the learned potential PET-MAD. RPBE, BEEF-vdW and r²SCAN+rVV10 are single points on those, with all lengths scaled to each one's own lattice. The face is an ideal one, in a small cell with no other defect, and energies are electronic unless they say otherwise. The slab is Ni40Si20, 11.9 Å thick with its lowest 24 atoms held, in a cell of 0.52 nm² by 25.6 Å. Its k-mesh is 3×3 for structures and 4×5 shifted for energies, which are extrapolated from a Gaussian smearing of 0.2 eV, and have a dipole correction. The slab's runs have no spin, and each state was tested for a magnet from one start in rev-vdW-DF2. As the clean slab relaxed, an atom moved by 0.44 Å from the ideal cut. Against rev-vdW-DF2's, lengths are +1.2% in RPBE, +0.7% in BEEF-vdW, -0.9% in r²SCAN+rVV10. The guest is counted from solid Si, and the atom that it replaces from ferromagnetic solid Ni, which needn't be in equilibrium with this compound.", "search": "One Ni atom was replaced in each of 4 of its planes, which belong to 2 unlike sublattices. Energies are compared within each. At each site, PET-MAD relaxed 32 starts up to 1.5 Å off the site, and DFT the lowest one or two that stayed within 2.4 Å of it and left the other atoms on theirs. Any structure in which whole planes of the film had slid was set aside, even if lower, since these values are for the unfaulted film. The guest may be lower between the atoms, on top of the face, or where a neighbour has filled the site, none of which is sought here, and nor is any barrier.", "known_errors": ["Our check against measurements, mostly quoted ones, had only lone atoms in pure metals, with no halogen and only two on a lattice site. It added the interstitials' zero-point energies. For the deepest H's energy against the enthalpy of solution in the bulk, in 14 cases (H), rev-vdW-DF2 was off by a mean 0.11 eV (24% of their mean size), and by 21% in the changes between them, which met our mark. The first figure is 42% in RPBE, 52% in BEEF-vdW and 23% in r²SCAN+rVV10. For the face's state against the deepest, beside the enthalpy of segregation, in 15 cases (C, S, Si and H), rev-vdW-DF2 was off by a mean 0.29 eV (23% of their mean size), and by 56% in the changes between them, which missed our mark. The first figure is 25% in RPBE, 25% in BEEF-vdW and 30% in r²SCAN+rVV10. Those on a lattice site were off by 0.70 eV (50%) and 0.75 eV (79%), against measurements that we had marked beforehand as weak.", "In random samples, the differences between a case's states and tops moved by a mean 0.01 eV (1% of their mean size) and at most 0.10 eV, in 174 cases, with two more k-points each way in rev-vdW-DF2. Lone atoms' formation energies then moved by a mean 0.01 eV (1% of their mean size) and at most 0.14 eV, in 171 cases. The Bader charges' grid wasn't tested.", "Our DFT code, a second code with its own datasets, differed on the energies between states and tops by a mean 0.02 eV (1% of their mean size) and at most 0.14 eV, in 122 cases, and in r²SCAN+rVV10 by a mean 0.02 eV (1% of their mean size) and at most 0.15 eV, in 122 cases. It didn't repeat the formation energies.", "On lattice sites, a larger slab moved those differences in rev-vdW-DF2 by a mean 0.11 eV (13% of their mean size) and at most 0.53 eV, in 18 cases, and the formation energies by a mean 0.09 eV (5% of their mean size) and at most 0.59 eV, in 20 cases.", "Between the atoms, a larger slab moved those differences in rev-vdW-DF2 by a mean 0.08 eV (4% of their mean size) and at most 0.37 eV, in 9 cases, and the formation energies by a mean 0.05 eV (4% of their mean size) and at most 0.20 eV, in 9 cases.", "With three times the starts, on the same potential, 1 of 119 states and 1 of 15 tops were new or over 0.05 eV lower."], "sites": [{"site_under_the_outermost_atoms_Å": 0.0, "sublattice": "A", "the_guest_lies": "in the site", "formation_energy_eV": {"rev-vdW-DF2": -0.02, "RPBE": 0.02, "BEEF-vdW": 0.03, "r²SCAN+rVV10": -0.16, "range": "0.19 eV, of values near zero", "signs": "too near zero to tell"}, "energy_over_that_at_4.4_Å_eV": {"rev-vdW-DF2": -1.53, "RPBE": -1.41, "BEEF-vdW": -1.46, "r²SCAN+rVV10": -1.68, "range": "0.27 eV, 18% of their mean size", "signs": "agree"}, "in_rev-vdW-DF2": {"move_off_the_site_Å": 0.15, "height_over_the_clean_face's_outermost_atoms_Å": 0.11, "nearest_neighbours_Å": {"Si": [2.48, 2.5, 2.5], "Ni": [2.49, 2.49, 2.49, 2.53]}, "bader_charge_e": 0.15, "largest_move_of_a_film_atom_Å": 0.34, "it_and_its_neighbours_Å": "Si 0.00 0.00 0.11; Si -2.08 -1.09 -0.70; Ni -0.09 -2.06 -1.28; Ni -1.75 1.10 -1.28; Ni 2.12 1.12 -0.58; Si 0.20 2.27 -0.92; Si 1.99 -1.12 -0.92; Ni 0.51 0.27 -2.36"}}, {"site_under_the_outermost_atoms_Å": 0.7, "sublattice": "B", "the_guest_lies": "in the site", "formation_energy_eV": {"rev-vdW-DF2": 0.3, "RPBE": 0.32, "BEEF-vdW": 0.33, "r²SCAN+rVV10": 0.23, "range": "0.10 eV, 34% of their mean size", "signs": "agree"}, "energy_over_that_at_3.8_Å_eV": {"rev-vdW-DF2": -0.37, "RPBE": -0.41, "BEEF-vdW": -0.47, "r²SCAN+rVV10": -0.37, "range": "0.10 eV, 25% of their mean size", "signs": "agree"}, "in_rev-vdW-DF2": {"move_off_the_site_Å": 0.62, "height_over_the_clean_face's_outermost_atoms_Å": -0.06, "nearest_neighbours_Å": {"Ni": [2.36, 2.56, 2.57], "Si": [2.36, 2.44, 2.44]}, "bader_charge_e": 0.04, "largest_move_of_a_film_atom_Å": 0.28, "it_and_its_neighbours_Å": "Si 0.00 0.00 -0.06; Ni -2.09 -1.10 0.02; Si 2.05 1.08 -0.53; Si -2.08 1.06 -0.77; Si -0.30 -2.32 -0.78; Ni 0.01 1.90 -1.79; Ni 1.58 -1.07 -1.79"}}, {"site_under_the_outermost_atoms_Å": 3.8, "sublattice": "B", "the_guest_lies": "beside or over the vacancy, rather than in it", "formation_energy_eV": {"rev-vdW-DF2": 0.66, "RPBE": 0.73, "BEEF-vdW": 0.8, "r²SCAN+rVV10": 0.59, "range": "0.21 eV, 30% of their mean size", "signs": "agree"}, "in_rev-vdW-DF2": {"move_off_the_site_Å": 1.95, "height_over_the_clean_face's_outermost_atoms_Å": -1.84, "nearest_neighbours_Å": {"Ni": [2.24, 2.24, 2.29, 2.31, 2.31, 2.45], "Si": [2.47, 2.64, 2.64, 2.64]}, "bader_charge_e": 0.51, "largest_move_of_a_film_atom_Å": 1.21, "it_and_its_neighbours_Å": "Si 0.00 0.00 -1.84; Ni 0.18 -2.15 -2.43; Ni -1.67 1.36 -2.43; Ni 2.02 1.07 -1.97; Ni 1.66 -1.02 -0.59; Ni 0.10 1.94 -0.59; Ni -2.12 -1.12 -1.31; Si -0.33 -0.17 0.60; Si -1.76 -0.93 -3.58; Si 0.37 2.27 -3.15; Si 2.08 -0.98 -3.15"}}, {"site_under_the_outermost_atoms_Å": 4.4, "sublattice": "A", "the_guest_lies": "in the site", "formation_energy_eV": {"rev-vdW-DF2": 1.5, "RPBE": 1.43, "BEEF-vdW": 1.48, "r²SCAN+rVV10": 1.53, "range": "0.10 eV, 7% of their mean size", "signs": "agree"}, "in_rev-vdW-DF2": {"move_off_the_site_Å": 0.4, "height_over_the_clean_face's_outermost_atoms_Å": -4.3, "nearest_neighbours_Å": {"Ni": [2.31, 2.43, 2.43, 2.46, 2.46, 2.47, 2.52], "Si": [2.56, 2.56, 2.62, 2.62, 2.77]}, "bader_charge_e": 0.36, "largest_move_of_a_film_atom_Å": 0.27, "it_and_its_neighbours_Å": "Si 0.00 0.00 -4.30; Ni -1.99 -1.05 -3.73; Ni 1.87 -1.00 -3.10; Ni 0.23 2.11 -3.10; Ni -0.30 -0.16 -1.86; Ni -0.27 -2.22 -5.33; Ni -1.99 1.03 -5.33; Ni -0.24 -0.13 -6.81; Si 0.01 2.14 -5.69; Si 1.77 -1.20 -5.69; Si -0.14 -2.23 -2.93; Si -1.92 1.15 -2.93; Si 2.35 1.24 -3.49"}}], "doubts": ["Some of these results are doubtful; see the notes after them."], "notes_on_the_results": {"doubts": ["The clean slab may be a magnet, as its test with spin gave no usable energy.", "The state at 3.8 Å may be a magnet, as its test with spin gave no usable energy.", "The state at 3.8 Å has one of the film's atoms 1.2 Å off its site, so its energy includes that rearrangement."]}, "run_times": ["rev-vdW-DF2 single points on a crystal at several volumes in VASP, 3 runs (1 to 12 atoms): 356 to 1,033 s each on 16 vCPUs (AMD EPYC).", "RPBE single points on a crystal at several volumes in VASP, 3 runs (1 to 12 atoms): 23 to 621 s each on 16 vCPUs (AMD EPYC).", "BEEF-vdW single points on a crystal at several volumes in VASP, 3 runs (1 to 12 atoms): 380 to 1,097 s each on 16 vCPUs (AMD EPYC).", "r²SCAN+rVV10 single points on a crystal at several volumes in VASP, 3 runs (1 to 12 atoms): 106 to 1,146 s each on 16 vCPUs (AMD EPYC).", "a search with the learned potential PET-MAD, 5 runs (60 atoms): 53 to 82 s each on 16 vCPUs (AMD EPYC).", "rev-vdW-DF2 relaxation of a slab in VASP, with the learned potential PET-MAD choosing the steps, 6 runs (60 atoms): 646 to 1,276 s each on 16 vCPUs (AMD EPYC, Intel Xeon).", "rev-vdW-DF2 single point on a slab in VASP, with Bader's charges by critic2, 5 runs (60 atoms): 460 to 765 s each on 16 vCPUs (AMD EPYC).", "RPBE, BEEF-vdW and r²SCAN+rVV10 single points on a slab in VASP, 5 runs (60 atoms): 2,222 to 3,356 s each on 16 vCPUs (AMD EPYC, Intel Xeon).", "rev-vdW-DF2 test for spin in VASP, 5 runs (60 atoms): 4,214 to 9,147 s each on 16 vCPUs (AMD EPYC)."]}